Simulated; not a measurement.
{"material": "amorphous GeMgO₃ on 4H-SiC", "family": "amorphous insulators on GaN and silicon carbide", "design": {"channel": "4H-SiC", "host": "Ge", "guest": "Mg", "share": 0.5, "nitrogen": 0}, "what": "one cell of amorphous GeMgO₃", "formula": "Mg24Ge24O72", "method": "Quenched from the melt with the learned potential PET-MAD, which also gave the vibrations, and relaxed with its cell in r²SCAN (our DFT code). The gap with vibrations is from one snapshot, so its difference from the gap at rest is noisy. A gap is at Γ. It passes over one filled level for every 20 anions, and up to as many empty ones that are spread over fewer than ten atoms. The optical permittivity is from r²SCAN in VASP.", "check_against_measurements": {"summary": "Barriers for holes were compared with 18 photoemission values from three groups, mostly of simple oxides on GaN. A change of insulator within one group's values was 0.63 eV off, against 1.03 eV for predicting no change, but among the metal oxides alone it was hardly better than predicting no change. Barriers for electrons failed the same check (1.6 eV off, no better than no change), and oxynitrides, the interface's own dipole and the other properties are unchecked.", "properties": {"barrier for holes": {"bar": "missed, with an error in a change of 0.63 eV, where 0.5 was allowed and predicting no change gives 1.03", "least_change_taken_as_resolved": "0.65 eV"}}, "failed": {"barrier for electrons": "an error in a change of 1.63 eV, against a bar of 0.50 and 1.60 for predicting no change"}}, "known_limit": "Against 12 measured cases on GaN and SiC, ten of this method's conduction edges were within about 0.8 eV, as often high as low. MgO's was about 3 eV too low, and that of an oxide of Al and Ti 1.5 eV too high. So a change in the barrier for electrons between insulators was no better than predicting none.", "caveats": ["By our own rule, a cell is partly crystallised if its cations' strongest Bragg peak is over half a perfect crystal's. Glassy ones have 0.15 to 0.4 of it, and some lie between.", "The hybrid's gaps of these glasses can miss those of real films by about 2 eV either way. Silica's is 9.9 eV against a measured 8.9 (Afanas'ev and Stesmans, 2000), and MgO's barriers on GaN are 2.3 eV for holes and 0.1 for electrons, against a measured 1.2 and 2.8 (Supardan and colleagues, 2019)."], "quench_ps": 15.0, "partly_crystallised": false, "density_g_cm3": 3.755, "optical_permittivity_zz": 2.877, "gap_ev": {"r2scan": 3.221, "hse06": 4.378, "dielectric_dependent_pbe0": 6.13, "dielectric_dependent_pbe0_with_vibrations": 6.003}, "cations": {"Ge": {"anions_around": 4.167, "median_bond_angstrom": 1.769}, "Mg": {"anions_around": 4.833, "median_bond_angstrom": 2.037}}, "largest_force_left_ev_angstrom": 0.028, "structure_from_learned_potential": {"lattice_angstrom": [[11.544, 0.0, 0.0], [0.0, 11.544, 0.0], [0.0, 0.0, 11.544]], "sites_fractional": [["O", 0.3129, 0.0329, 0.3359], ["Ge", 0.1773, 0.1036, 0.3194], ["Mg", 0.3024, 0.907, 0.6756], ["Ge", 0.2244, 0.192, 0.5912], ["Mg", 0.8762, 0.9069, 0.6298], ["O", 0.7005, 0.258, 0.333], ["O", 0.7311, 0.5241, 0.7064], ["O", 0.3024, 0.858, 0.9398], ["O", 0.939, 0.3126, 0.4458], ["Mg", 0.6778, 0.9707, 0.4164], ["O", 0.7455, 0.2586, 0.0906], ["Mg", 0.3056, 0.2929, 0.1817], ["O", 0.2832, 0.4088, 0.056], ["O", 0.1504, 0.23, 0.2382], ["Mg", 0.0067, 0.3427, 0.6072], ["Ge", 0.3665, 0.8756, 0.0752], ["O", 0.4245, 0.9901, 0.7883], ["Ge", 0.318, 0.5591, 0.0603], ["O", 0.9605, 0.1717, 0.1043], ["Mg", 0.9866, 0.4349, 0.8415], ["O", 0.2759, 0.8218, 0.181], ["O", 0.2066, 0.2182, 0.4406], ["O", 0.3969, 0.0224, 0.1061], ["O", 0.5753, 0.7031, 0.6052], ["O", 0.1248, 0.34, 0.8617], ["O", 0.9456, 0.9002, 0.2148], ["Mg", 0.9852, 0.1629, 0.7857], ["O", 0.184, 0.6165, 0.113], ["Mg", 0.6509, 0.753, 0.9729], ["O", 0.2325, 0.1995, 0.0376], ["O", 0.6401, 0.0421, 0.2053], ["O", 0.1436, 0.0177, 0.1722], ["Mg", 0.0999, 0.8451, 0.1504], ["O", 0.1553, 0.4388, 0.5085], ["O", 0.6613, 0.699, 0.1536], ["O", 0.5632, 0.217, 0.7277], ["O", 0.4702, 0.22, 0.2225], ["O", 0.7358, 0.8436, 0.3165], ["Ge", 0.9301, 0.7196, 0.9721], ["Mg", 0.4439, 0.341, 0.7306], ["O", 0.3763, 0.2765, 0.8685], ["O", 0.6097, 0.8279, 0.8126], ["Mg", 0.3328, 0.3785, 0.4832], ["Ge", 0.1539, 0.5992, 0.26], ["Ge", 0.8754, 0.255, 0.0041], ["Mg", 0.3271, 0.7927, 0.3435], ["Ge", 0.9964, 0.723, 0.4321], ["Ge", 0.667, 0.8031, 0.6685], ["Mg", 0.8752, 0.6095, 0.7128], ["O", 0.9428, 0.6696, 0.1153], ["O", 0.7894, 0.4926, 0.223], ["O", 0.3396, 0.61, 0.9265], ["O", 0.7074, 0.9276, 0.5865], ["Ge", 0.6214, 0.2991, 0.0039], ["O", 0.5087, 0.4962, 0.7241], ["O", 0.7373, 0.214, 0.5712], ["Mg", 0.8181, 0.7957, 0.1663], ["Ge", 0.4553, 0.8569, 0.8519], ["O", 0.0848, 0.065, 0.924], ["O", 0.3184, 0.3019, 0.631], ["O", 0.0111, 0.509, 0.6747], ["O", 0.083, 0.7321, 0.3045], ["Ge", 0.1365, 0.5573, 0.6031], ["Ge", 0.7907, 0.2953, 0.4594], ["O", 0.8141, 0.7604, 0.688], ["Ge", 0.065, 0.9294, 0.8475], ["Ge", 0.6321, 0.5062, 0.8183], ["O", 0.9263, 0.3966, 0.0031], ["O", 0.5515, 0.4523, 0.2911], ["O", 0.9476, 0.6134, 0.8686], ["O", 0.5042, 0.8371, 0.0047], ["Mg", 0.5704, 0.1712, 0.5689], ["O", 0.4366, 0.5325, 0.4806], ["Mg", 0.2483, 0.7144, 0.83], ["O", 0.3201, 0.4018, 0.3119], ["Ge", 0.4095, 0.5262, 0.3236], ["Ge", 0.9403, 0.9675, 0.348], ["O", 0.8942, 0.6138, 0.4263], ["Mg", 0.0974, 0.3473, 0.3656], ["Mg", 0.6141, 0.5437, 0.557], ["O", 0.0455, 0.8284, 0.9673], ["O", 0.3873, 0.77, 0.7462], ["Ge", 0.5216, 0.0971, 0.1385], ["O", 0.6342, 0.5878, 0.9432], ["Ge", 0.1047, 0.122, 0.0706], ["Ge", 0.7748, 0.5435, 0.3603], ["O", 0.3059, 0.0617, 0.5917], ["Ge", 0.5506, 0.3049, 0.3282], ["O", 0.2798, 0.6255, 0.3442], ["Ge", 0.249, 0.3147, 0.9347], ["O", 0.8078, 0.8054, 0.9902], ["O", 0.4876, 0.8056, 0.3112], ["O", 0.5565, 0.1579, 0.9962], ["O", 0.0686, 0.0324, 0.3972], ["Mg", 0.7728, 0.1439, 0.2226], ["O", 0.526, 0.0402, 0.4677], ["O", 0.9597, 0.9848, 0.7534], ["Mg", 0.6019, 0.5379, 0.1231], ["O", 0.6731, 0.3607, 0.8725], ["O", 0.839, 0.1708, 0.8876], ["O", 0.3375, 0.8602, 0.5033], ["O", 0.091, 0.1936, 0.6533], ["Mg", 0.4726, 0.1361, 0.8443], ["O", 0.0602, 0.4829, 0.2659], ["O", 0.5351, 0.3956, 0.0675], ["Ge", 0.6211, 0.7497, 0.2926], ["O", 0.0925, 0.6926, 0.5417], ["O", 0.937, 0.8603, 0.465], ["Ge", 0.3822, 0.9999, 0.4678], ["O", 0.2515, 0.597, 0.6883], ["O", 0.4258, 0.5834, 0.1704], ["O", 0.9076, 0.315, 0.7377], ["Mg", 0.4164, 0.6356, 0.6451], ["O", 0.1621, 0.8564, 0.7598], ["Mg", 0.9367, 0.5005, 0.1404], ["Mg", 0.7467, 0.2566, 0.7475], ["O", 0.8255, 0.0621, 0.3651], ["O", 0.7365, 0.4423, 0.4714], ["O", 0.4924, 0.2868, 0.4643], ["O", 0.6544, 0.6323, 0.3902]]}, "structure_after_r2scan": {"lattice_angstrom": [[11.417, -0.06, -0.173], [-0.06, 11.902, -0.145], [-0.173, -0.145, 11.325]], "sites_fractional": [["O", 0.3174, 0.0495, 0.3339], ["Ge", 0.1766, 0.1086, 0.3187], ["Mg", 0.2964, 0.9046, 0.6695], ["Ge", 0.2246, 0.1881, 0.5935], ["Mg", 0.8709, 0.8934, 0.6262], ["O", 0.7017, 0.2614, 0.3328], ["O", 0.7324, 0.5121, 0.7083], ["O", 0.2994, 0.8607, 0.9362], ["O", 0.9413, 0.3151, 0.4458], ["Mg", 0.6674, 0.9654, 0.4067], ["O", 0.7476, 0.2587, 0.0948], ["Mg", 0.3011, 0.2978, 0.177], ["O", 0.2933, 0.4158, 0.0533], ["O", 0.1473, 0.2292, 0.2339], ["Mg", 0.0152, 0.3368, 0.6149], ["Ge", 0.3678, 0.8804, 0.0738], ["O", 0.4259, 0.9867, 0.786], ["Ge", 0.3243, 0.5631, 0.0615], ["O", 0.9565, 0.1674, 0.1028], ["Mg", 0.9875, 0.4345, 0.8434], ["O", 0.2808, 0.8262, 0.1814], ["O", 0.2016, 0.2207, 0.4423], ["O", 0.393, 0.0265, 0.0974], ["O", 0.5724, 0.687, 0.6116], ["O", 0.1453, 0.3775, 0.8422], ["O", 0.9507, 0.8974, 0.2162], ["Mg", 0.9752, 0.1499, 0.7803], ["O", 0.1872, 0.6139, 0.1112], ["Mg", 0.6475, 0.7495, 0.9733], ["O", 0.2195, 0.2162, 0.0287], ["O", 0.6351, 0.0473, 0.2133], ["O", 0.1464, 0.0238, 0.1682], ["Mg", 0.1054, 0.8551, 0.1513], ["O", 0.1581, 0.4358, 0.513], ["O", 0.6584, 0.7013, 0.1496], ["O", 0.5658, 0.2126, 0.7311], ["O", 0.4664, 0.224, 0.2181], ["O", 0.7424, 0.8411, 0.3161], ["Ge", 0.9311, 0.7179, 0.9711], ["Mg", 0.4497, 0.3339, 0.736], ["O", 0.3802, 0.2714, 0.8722], ["O", 0.609, 0.8236, 0.8125], ["Mg", 0.3311, 0.3741, 0.4868], ["Ge", 0.1546, 0.601, 0.2594], ["Ge", 0.8733, 0.2523, 0.0035], ["Mg", 0.3372, 0.7861, 0.3425], ["Ge", 0.9986, 0.7249, 0.429], ["Ge", 0.6634, 0.7933, 0.6668], ["Mg", 0.8734, 0.6046, 0.7095], ["O", 0.943, 0.6671, 0.1154], ["O", 0.778, 0.4974, 0.2122], ["O", 0.35, 0.6243, 0.933], ["O", 0.7003, 0.9098, 0.5799], ["Ge", 0.6201, 0.2992, 0.0084], ["O", 0.507, 0.4878, 0.7308], ["O", 0.7362, 0.2315, 0.5725], ["Mg", 0.8226, 0.7915, 0.167], ["Ge", 0.4558, 0.8583, 0.8488], ["O", 0.0825, 0.0631, 0.922], ["O", 0.3207, 0.2962, 0.6337], ["O", 0.0035, 0.503, 0.6699], ["O", 0.0907, 0.7331, 0.3056], ["Ge", 0.1316, 0.5526, 0.6061], ["Ge", 0.7919, 0.3078, 0.461], ["O", 0.8122, 0.7513, 0.6873], ["Ge", 0.0615, 0.9279, 0.8469], ["Ge", 0.636, 0.5, 0.8231], ["O", 0.9328, 0.3879, 0.0049], ["O", 0.5505, 0.4471, 0.2989], ["O", 0.949, 0.6099, 0.869], ["O", 0.5061, 0.8432, 0.0065], ["Mg", 0.5723, 0.1754, 0.5672], ["O", 0.4357, 0.5236, 0.4891], ["Mg", 0.2463, 0.7191, 0.8323], ["O", 0.3142, 0.4018, 0.3127], ["Ge", 0.4097, 0.5203, 0.3292], ["Ge", 0.9415, 0.9657, 0.3517], ["O", 0.8877, 0.6262, 0.408], ["Mg", 0.0979, 0.352, 0.3632], ["Mg", 0.6088, 0.5333, 0.5609], ["O", 0.0455, 0.8279, 0.9664], ["O", 0.3825, 0.7711, 0.7412], ["Ge", 0.5178, 0.1008, 0.139], ["O", 0.6411, 0.5861, 0.9465], ["Ge", 0.1036, 0.1274, 0.0703], ["Ge", 0.7655, 0.5484, 0.3537], ["O", 0.3039, 0.0613, 0.5923], ["Ge", 0.5496, 0.3046, 0.3292], ["O", 0.2851, 0.6241, 0.3469], ["Ge", 0.2532, 0.3253, 0.9272], ["O", 0.8082, 0.8005, 0.9884], ["O", 0.4983, 0.8251, 0.3183], ["O", 0.557, 0.16, 0.9985], ["O", 0.0725, 0.0342, 0.3973], ["Mg", 0.7751, 0.1426, 0.2272], ["O", 0.5272, 0.0434, 0.4716], ["O", 0.9511, 0.9789, 0.7516], ["Mg", 0.6103, 0.5376, 0.1239], ["O", 0.6759, 0.3603, 0.8782], ["O", 0.8307, 0.1678, 0.8846], ["O", 0.3343, 0.8682, 0.4954], ["O", 0.0926, 0.1877, 0.6593], ["Mg", 0.472, 0.1318, 0.8425], ["O", 0.0593, 0.4874, 0.2664], ["O", 0.5375, 0.3981, 0.069], ["Ge", 0.6218, 0.7528, 0.2901], ["O", 0.0859, 0.6836, 0.5457], ["O", 0.9469, 0.8603, 0.4675], ["Ge", 0.3815, 0.0041, 0.4662], ["O", 0.2465, 0.5973, 0.6963], ["O", 0.4326, 0.5828, 0.1799], ["O", 0.9143, 0.3077, 0.7443], ["Mg", 0.4143, 0.6255, 0.6584], ["O", 0.1552, 0.8567, 0.7546], ["Mg", 0.9322, 0.5027, 0.1372], ["Mg", 0.7473, 0.2596, 0.7506], ["O", 0.825, 0.0558, 0.3688], ["O", 0.7409, 0.4519, 0.4689], ["O", 0.4922, 0.2865, 0.4662], ["O", 0.6436, 0.6335, 0.3825]]}, "run_times": ["r²SCAN and HSE06 on the channel's crystal in our DFT code (8 atoms): 8 s on 16 vCPUs (Intel Xeon).", "melt, quench and vibrations of the glass with PET-MAD, 6 runs (120 atoms): 2,277 to 2,876 s each on 4 vCPUs (AMD EPYC).", "r²SCAN relaxation of the glass in our DFT code, 6 runs (120 atoms): 166 to 656 s each on 16 vCPUs (AMD EPYC, Intel Xeon).", "levels of the glass in our DFT code, once with HSE06 and twice with dielectric-dependent PBE0, 6 runs (120 atoms): 335 to 704 s each on 16 vCPUs (AMD EPYC).", "melt and quench of the insulator on the channel with PET-MAD, 10 runs (290 atoms): 1,160 to 1,553 s each on 16 vCPUs (AMD EPYC).", "r²SCAN relaxation of the stack in our DFT code, 10 runs (386 atoms): 234 to 552 s each on 16 vCPUs (Intel Xeon)."]}